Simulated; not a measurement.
{"formula": "Ca6Te5Se", "space_group": "C2/m", "property": "Seebeck coefficient against doping and temperature", "of": {"carriers": "electrons"}, "method": {"name": "Boltzmann equation at a constant relaxation time, on HSE06's bands with spin–orbit coupling, as our own script fitted them to its levels and r²SCAN's", "program": "The DFT code and BoltzTraP2 26.3.1", "known_error": "In our only tests with gaps over 1 eV in r²SCAN, on three oxides and TiCoSb, whose gaps reach 2.2 eV, it fell short of all 14 measured coefficients, typically by a third."}, "notes": ["BoltzTraP2 interpolated the bands from 413 k-points that symmetry leaves distinct, and misses further points near the edges by about 2 meV.", "Each mass is that of one parabolic band with as many electrons and the same conductivity or Seebeck coefficient.", "The values without an axis are for grains of all orientations side by side. In so low a symmetry the axes are the conductivity's principal ones, which are found anew at each doping and temperature.", "While one sign of carrier conducts, the coefficient depends on how the relaxation time changes with energy, and not on its length. The second set of values has scattering in proportion to the density of states, which in doped crystals missed measurements by more, nearly always falling short, and sometimes had the wrong sign.", "The highest power factor is sought among the dopings of 10¹⁷ to 10²¹ per cm³ that give the coefficient the carriers' own sign, and leave the Fermi level within 0.5 eV of the gap.", "Doping only moves the Fermi level in the static crystal's bands, which is crude at 10²¹ per cm³. Phonon drag and polarons are left out, and whether the crystal can be so doped or so heated isn't calculated.", "The remaining notes are on the crystal's structure and ground state.", "The gap in r²SCAN+rVV10 is typically 20 to 30% too narrow, by our tests.", "With spin–orbit coupling a gap in r²SCAN+rVV10 is usually too narrow, so it needn't be nearer the real one than the gap without."], "structure": {"cell": {"a": 7.69, "b": 13.314, "c": 7.684, "beta": 109.51}, "sites": [["Ca", "4i", 0.2599, 0, 0.7449], ["Ca", "8j", 0.2421, 0.3391, 0.7439], ["Te", "2a", 0, 0, 0], ["Te", "4g", 0, 0.3307, 0], ["Te", "4h", 0, 0.1664, 0.5], ["Se", "2d", 0, 0.5, 0.5]], "relaxed_in": "r²SCAN+rVV10", "starting_structure": "a calculated one from the Alexandria database"}, "values": {"net_doping_per_cm3": [1e+18, 1e+19, 1e+20, 1e+21], "seebeck_coefficient_microvolt_per_K": {"300 K": [-480, -285, -114, -25], "600 K": [-570, -372, -184, -50], "900 K": [-621, -423, -230, -75]}, "seebeck_coefficient_with_scattering_by_density_of_states_microvolt_per_K": {"300 K": [-429, -237, -81, -10], "600 K": [-521, -324, -143, -26], "900 K": [-572, -375, -186, -42]}, "seebeck_coefficient_by_axis_microvolt_per_K": {"best conducting": {"300 K": [-479, -284, -114, -28], "600 K": [-570, -373, -185, -56], "900 K": [-622, -424, -233, -80]}, "second": {"300 K": [-481, -286, -114, -20], "600 K": [-571, -374, -186, -43], "900 K": [-623, -425, -231, -68]}, "third": {"300 K": [-481, -286, -114, -26], "600 K": [-568, -370, -181, -51], "900 K": [-617, -419, -226, -77]}}, "conductivity_over_relaxation_time_1e18_per_ohm_m_s": {"300 K": [0.079, 0.79, 7.8, 65], "600 K": [0.077, 0.77, 7.5, 63], "900 K": [0.074, 0.74, 7.2, 62]}, "conductivity_over_relaxation_time_by_axis_1e18_per_ohm_m_s": {"best conducting": {"300 K": [0.082, 0.81, 7.9, 70], "600 K": [0.078, 0.78, 7.7, 69], "900 K": [0.076, 0.75, 7.4, 68]}, "second": {"300 K": [0.079, 0.79, 7.8, 67], "600 K": [0.077, 0.77, 7.6, 64], "900 K": [0.075, 0.75, 7.4, 62]}, "third": {"300 K": [0.078, 0.78, 7.6, 58], "600 K": [0.075, 0.75, 7.3, 57], "900 K": [0.071, 0.71, 6.9, 57]}}, "fermi_level_above_the_conduction_band_bottom_eV": {"300 K": [-0.08, -0.02, 0.08, 0.38], "600 K": [-0.21, -0.09, 0.05, 0.37], "900 K": [-0.37, -0.19, 0.01, 0.36]}, "conductivity_mass_in_electron_masses": {"300 K": [0.35, 0.36, 0.36, 0.43], "600 K": [0.37, 0.37, 0.37, 0.44], "900 K": [0.38, 0.38, 0.39, 0.45]}, "seebeck_mass_in_electron_masses": {"300 K": [0.9, 0.9, 0.91, 0.82], "600 K": [0.9, 0.9, 0.9, 0.84], "900 K": [0.89, 0.89, 0.89, 0.86]}, "highest_power_factor_over_relaxation_time_1e10_W_per_m_K2_s": {"300 K": 10, "600 K": 27, "900 K": 45}, "doping_at_that_power_factor_per_cm3": {"300 K": 7e+19, "600 K": 2e+20, "900 K": 3e+20}, "seebeck_coefficient_at_that_power_factor_microvolt_per_K": {"300 K": -136, "600 K": -143, "900 K": -148}, "gap_of_these_bands_eV": 2.05}, "ground_state": {"method": "r²SCAN+rVV10", "program": "dft", "energy_above_hull_meV_per_atom": 13, "magnetic_order": "none"}, "notes_on_the_results": {"notes": ["The bands are r²SCAN's, corrected by a fit to HSE06's own levels at 38 k-points. Near the edges the fit misses a point that is left out of it by about 2 meV, on average.", "The bands have a gap of 2.05 eV, against a gap of 1.69 eV in r²SCAN with spin–orbit coupling.", "Within 0.3 eV of their bottom, the conduction bands have minima at the zone-boundary point k = (0.5, 0.5, −0.5) (2 valleys) and at the zone-boundary point k = (0, 1, 0) (one valley). Here k is in the reciprocal axes of the conventional cell. Valleys with a barrier of under 15 meV between them count as one."]}, "run_times": {"this_property": ["r²SCAN single point, 2 runs (12 atoms): 12 s (3×3×3 k-mesh) and 30 s (5×5×5 k-mesh) on 4 vCPUs (AMD EPYC).", "r²SCAN single point with band energies (12 atoms, 3×3×3 k-mesh, bands at 73 k-points): 15 s on 16 vCPUs (AMD EPYC).", "r²SCAN single point with band energies, 2 runs (12 atoms, 3×3×3 k-mesh): 19 s (bands at 32 k-points) and 21 s (bands at 30 k-points) on 4 vCPUs (AMD EPYC).", "r²SCAN+SOC single point with band energies, 8 runs (12 atoms, 3×3×3 k-mesh): from 10 s (bands at 6 k-points) to 54 s (bands at 94 k-points) on 16 vCPUs, summing to 4.9 min.", "Gaussian-process model of a hybrid's correction to the bands, 3 runs: 1 s each on 4 vCPUs (Intel Xeon), summing to 3 s.", "HSE06+SOC single point with band energies, 4 runs (12 atoms, 18 k-points, light settings): from 68 s (bands at 6 k-points) to 74 s (bands at 9 k-points) on 32 vCPUs (AMD EPYC), summing to 4.8 min.", "BoltzTraP2, band interpolation and Boltzmann transport (12 atoms, 6 bands, 413 irreducible k-points): 4 s on 4 vCPUs (Intel Xeon).", "BoltzTraP2, band interpolation and search for valleys (12 atoms, 6 bands, 413 irreducible k-points): 3 s on 4 vCPUs (Intel Xeon).", "Together these used 4.0 vCPU-hours."]}}